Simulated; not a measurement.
{"formula": "Tl3CuNb2Se12", "space_group": "P2_1/c", "property": "an insulator's quasiparticle gap, as photoemission measures it", "method": {"name": "G₀W₀, starting from the crystal as relaxed in r²SCAN+rVV10", "program": "dft", "settings": {"start": "HSE06"}, "as_run": ["G₀W₀ from HSE06, by the DFT code, on the structure that r²SCAN+rVV10 relaxed in the DFT code, with the screening's full dependence on frequency and without spin–orbit coupling or phonons."], "by_quantity": ["band gap, least direct gap: G₀W₀ from HSE06"], "in_general": "One step of many-body perturbation theory corrects a starting functional's band edges for screened exchange and correlation. Excitons, phonons and spin–orbit coupling, which usually lower absorption edges, are left out. Started from r²SCAN it averaged 0.1 eV above 24 simple solids' measured gaps, and started from HSE06 0.3, scattering by 0.2. Those tests extrapolated the basis, where this calculation takes the DFT code's correction for it, and their errors needn't hold where compact d or f levels form a band edge. The DFT code calculates the quasiparticle levels. Our own scripts extrapolate them in k-points, apply the DFT code's correction for the incomplete basis, interpolate the corrections onto the crystal's denser bands, and for heavy atoms may estimate spin–orbit coupling from its effect in r²SCAN."}, "notes": ["G₀W₀ from HSE06, by the DFT code, on the structure that r²SCAN+rVV10 relaxed in the DFT code, with the screening's full dependence on frequency and without spin–orbit coupling or phonons."], "caution": "Some of these results are doubtful; see the notes after them.", "structure": {"cell": {"a": 9.583, "b": 13.257, "c": 16.919, "beta": 117.73}, "sites": [["Tl", "4e", 0.1108, 0.0908, 0.2341], ["Tl", "4e", 0.2436, 0.5778, 0.9962], ["Tl", "4e", 0.3287, 0.1175, 0.8513], ["Cu", "4e", 0.1073, 0.188, 0.4279], ["Nb", "4e", 0.216, 0.7251, 0.2212], ["Nb", "4e", 0.4083, 0.2235, 0.5839], ["Se", "4e", 0.0032, 0.6407, 0.6309], ["Se", "4e", 0.0007, 0.1116, 0.0167], ["Se", "4e", 0.0615, 0.7059, 0.7992], ["Se", "4e", 0.0824, 0.564, 0.1585], ["Se", "4e", 0.1276, 0.2285, 0.573], ["Se", "4e", 0.3325, 0.7209, 0.6189], ["Se", "4e", 0.3512, 0.6587, 0.3947], ["Se", "4e", 0.3626, 0.6019, 0.8239], ["Se", "4e", 0.3606, 0.158, 0.4379], ["Se", "4e", 0.394, 0.0834, 0.0632], ["Se", "4e", 0.3895, 0.0662, 0.6698], ["Se", "4e", 0.4964, 0.6784, 0.2456]], "relaxed_in": "r²SCAN+rVV10", "starting_structure": "a measured one from the Crystallography Open Database"}, "values": {"band_gap_by_G₀W₀_from_HSE06_in_eV": 1.89, "least_direct_gap_by_G₀W₀_from_HSE06_in_eV": 1.89, "excess_of_the_least_direct_gap_over_the_band_gap_by_G₀W₀_from_HSE06_in_eV": 0}, "notes_on_the_results": {"notes": ["Band gap by G₀W₀: 1.89 eV, direct, at Γ. Other k-points, in another valley or along a flat band, lie so near an edge in energy that whether the gap is direct is too close to tell. Taken at face value, the valence band is 0.03 eV lower at a point near k = (0.28, 0, −0.72) than at Γ, and the conduction band is 0.02 eV higher at the zone-boundary point k = (0.5, 0.5, 0) than at Γ. In r²SCAN+rVV10 the conduction-band bottom is at a point near k = (0.5, 0.45, 0), where G₀W₀'s band is too near its own bottom to tell which is lower. Here k is in the reciprocal axes of the conventional cell.", "In HSE06, G₀W₀'s two edge states lie 1.67 eV apart. With bare exact exchange in place of HSE06's exchange and correlation they would lie 7.2 eV apart, so screening takes back 5.3 eV. The quasiparticles' weights Z are 0.77 at the top and 0.77 at the bottom.", "Convergence: 4 k-points, with the screening and the empty bands cut off at 100 eV, give an unconverged 1.87 eV between the final edge states. Extrapolating the mesh, from 2 and 4 points, changes that by +0.01 eV. The DFT code's own correction for the incomplete basis, taken from two further runs on that finer mesh, one without it and one with it and with the program's own choice of bands and screening cutoff, changes those states' separation by +0.02 eV. The numerical error is about ±0.25 eV, mostly from the basis. That error's share from the basis isn't measured for this crystal, but is taken as 40% of the correction, and at least 0.25 eV.", "The compact d levels of Cu converge very slowly with the basis in GW, so where they form a band edge, the gap rests on the DFT code's correction for that basis, and may be off by a few tenths of an eV. Spin–orbit coupling narrows r²SCAN's gap by 0.03 eV."], "on_the_method": {"caveats": ["The compact d levels of Cu converge very slowly with the basis in GW, so where they form a band edge, the gap rests on the DFT code's correction for that basis, and may be off by a few tenths of an eV.", "The numerical error is about ±0.25 eV, mostly from the basis. That error's share from the basis isn't measured for this crystal, but is taken as 40% of the correction, and at least 0.25 eV."], "uncertainty_of_the_calculation": {"band gap": "0.25 eV"}}}, "run_times": {"this_calculation": ["G₀W₀@HSE06 quasiparticle energies with their ground state, 2 runs (72 atoms, 4,872 bands, 100 eV screening cutoff): 7.8 min (2 k-points) and 7.8 min (4 k-points) on 60 vCPUs (AMD EPYC).", "G₀W₀@HSE06 quasiparticle energies without the basis correction, with their ground state (72 atoms, 4 k-points, 4,872 bands, 100 eV screening cutoff): 15 min on 60 vCPUs (Intel Xeon).", "G₀W₀@HSE06 quasiparticle energies with the basis correction, with their ground state (72 atoms, 4 k-points, 2,946 bands, 100 eV screening cutoff): 13 min on 60 vCPUs (Intel Xeon).", "r²SCAN+rVV10 single point with band energies (72 atoms, 6 k-points, bands at 1 k-point): 1.9 min on 16 vCPUs (Intel Xeon).", "r²SCAN single point, 2 runs (72 atoms): 28 s (6 k-points) and 67 s (24 k-points) on 16 vCPUs (AMD EPYC).", "r²SCAN single point with band energies, 4 runs (72 atoms, 6 k-points): from 42 s (bands at 3 k-points) to 8.5 min (bands at 47 k-points) on 16 vCPUs, summing to 14 min.", "r²SCAN+SOC single point with band energies (72 atoms, 6 k-points, with a search for the band edges over many further k-points): 6.2 min on 16 vCPUs (AMD EPYC).", "Together these used 49 vCPU-hours."]}}